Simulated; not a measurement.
{"formula": "TiCoCu", "space_group": "Cmcm", "property": "relaxed structure and formation energy", "method": {"name": "r²SCAN", "program": "dft", "known_error": "On magnetic metals in our tests, it missed measured formation enthalpies by 0.08 eV per atom and volumes by 2% on average. Its competing phases and elements may have used any of our builds. Put on one zero, their energies agreed within 0.13 meV per atom in nine of ten, but about one magnetic run in fifty ended in another state."}, "notes": ["A learned potential took the relaxation's first steps, and DFT finished it. No distortion of lower symmetry was looked for, except any that an order of spins or orbitals brings, so the crystal may be unstable against one.", "The hull is built from a list of measured and predicted phases of these elements, in the same method. Most of those were relaxed by a learned potential and then loosely by DFT, which in a few left the potential's cell as it was.", "In our tests the cohesive energies of 22 transition metals missed by 0.4 eV per atom on average, and a compound carries its elements' errors in proportion.", "The states at the Fermi level are averaged over about 0.1 eV.", "The formation energy is relative to ω-Ti (lower in r²SCAN than its usual form), ferromagnetic fcc Co (lower in r²SCAN than its usual form) and fcc Cu.", "r²SCAN puts the magnetic metals Cr, Fe and Co too low in energy beside many of their compounds, so one that has been made can seem unstable, most of all where that element is among its competing phases. In our tests, the formation energies of CoSb, Co₂P, Zr₂Co, HfCo₂, FeGe, FeSi and Cr₃Si lay about 0.1 to 0.2 eV per atom above measured ones, but those of Pt's alloys with Cr or Fe (CrPt₃, FePt, FePt₃ and Fe₃Pt) lay about as far below.", "r²SCAN can give a metal moments that are too large, or that the real one lacks, and can choose the wrong order."], "caution": "Some of these results are doubtful; see the notes after them.", "values": {"formation_energy_eV_per_atom": -0.208, "energy_above_hull_meV_per_atom": 64, "cohesive_energy_eV_per_atom": 4.64, "band_gap_eV": 0.0, "states_at_fermi_level_per_eV_per_atom": 0.28, "unenhanced_sommerfeld_coefficient_mJ_per_K2_per_mol_of_atoms": 0.65, "density_g_per_cm3": 7.51, "volume_Å3_per_atom": 12.55, "magnetic_order": "antiferromagnetic", "kind_of_order_is_decided_in_this_method": true, "net_moment_μB_per_formula_unit": 0.0, "dimensions_of_bonding": 3, "is_polar": false, "nearest_neighbours_Å": {"Ti–Co": 2.51, "Cu–Cu": 2.52}, "neighbours": {"Ti": "6 Co (4 at 2.51 and 2 at 2.53 Å), 4 Cu (2 at 2.62 and 2 at 2.75 Å) and 4 Ti (2 at 2.99 and 2 at 3.01 Å)", "Co": "6 Ti (4 at 2.51 and 2 at 2.53 Å), 2 Cu at 2.56 Å and 2 Co at 2.72 Å", "Cu": "4 Cu at 2.52 Å, 2 Co at 2.56 Å and 4 Ti (2 at 2.62 and 2 at 2.75 Å)"}, "lowest_mixture_of_other_formulas": [{"formula": "TiCo", "space_group": "Pm-3m", "share_of_atoms": 0.667, "formation_energy_eV_per_atom": -0.408, "structure_is_from": "the Materials Project"}, {"formula": "Cu", "share_of_atoms": 0.333}], "energy_above_that_mixture_meV_per_atom": 64}, "structure": {"cell": {"a": 3.012, "b": 12.499, "c": 4.002}, "sites": [["Ti", "4c", 0, 0.0887, 0.25], ["Co", "4c", 0, 0.426, 0.25], ["Cu", "4c", 0, 0.7605, 0.25]], "relaxed_in": "r²SCAN", "before_relaxation": {"source": "a calculated one from the Alexandria database", "space_group": "Cmcm", "cell": {"a": 3.043, "b": 12.649, "c": 3.97}, "sites": [["Ti", "4c", 0, 0.0883, 0.25], ["Co", "4c", 0, 0.4278, 0.25], ["Cu", "4c", 0, 0.7606, 0.25]]}}, "notes_on_the_results": {"notes": ["Learned potentials relaxed some other structures of this formula and put them higher, and DFT didn't calculate them, so one may still be lower. The nearest is in space group I4mm, and is estimated to lie about 40 meV per atom higher.", "The relaxed crystal is itself among the listed phases, one from Alexandria.", "Its electrons could fill whole bands, but these overlap the next by at least 1.36 eV."]}, "run_times": {"relaxation_and_ground_state": ["The learned potential PET-OMat, first guess at the structure, which DFT may not use (6 atoms): 13 s on 4 vCPUs (AMD EPYC).", "r²SCAN single point, 6 runs (6 atoms): from 6 s (120 k-points, spin-polarised) to 28 s (640 k-points, spin-polarised, light settings) on 4 vCPUs (AMD EPYC), summing to 1.7 min.", "r²SCAN single point, 9 runs (12 atoms, spin-polarised): from 11 s (320 k-points, light settings) to 29 s (560 k-points) on 16 vCPUs (AMD EPYC), summing to 3.0 min.", "r²SCAN relaxation, 2 runs (560 k-points, spin-polarised): 26 s (6 atoms, 6 steps) and 78 s (12 atoms, 5 steps) on 4 vCPUs.", "r²SCAN relaxation (12 atoms, 252 k-points, spin-polarised, 6 steps): 24 s on 16 vCPUs (AMD EPYC).", "r²SCAN single point (6 atoms, 640 k-points, spin-polarised, light settings): 50 s on 4 vCPUs (AMD EPYC).", "r²SCAN single point with band energies (12 atoms, 560 k-points, bands at 270 k-points, spin-polarised): 66 s on 4 vCPUs (Intel Xeon 6975P-C).", "Together these used 76 vCPU-minutes."]}}